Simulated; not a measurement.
{"formula": "Ti6CuZn", "space_group": "P4/mmm", "property": "magnetic ground state among collinear orders", "method": {"name": "r²SCAN", "program": "dft", "known_error": "On metals with no moment on V to Ni or in an f shell in our tests, it told rightly whether a magnet has a net moment or is an antiferromagnet in 4 of 7, gave moments to 7 of 18 that have no magnetic order, and made weak magnets' moments several times too large. Its competing phases and elements may have used any of our builds. Put on one zero, their energies agreed within 0.13 meV per atom in nine of ten, but about one magnetic run in fifty ended in another state."}, "notes": ["The moments are spins alone, and a site's is that within a sphere whose radius is about 0.4 of its atom's shortest bond.", "A label such as Ti1 counts that element's sites, in the structure's order."], "caution": "Some of these results are doubtful; see the notes after them.", "values": {"magnetic_order": "antiferromagnetic", "kind_of_order_is_decided_in_this_method": true, "net_moment_μB_per_formula_unit": 0.0, "site_moments_μB": {"Ti1": [0.19, -0.19], "Ti2": [0.57, -0.57], "Ti3": [0.6, -0.6, 0.0]}, "list_of_orders": [{"order": "spins opposed in none of the Ti1–Ti3 pairs at 2.80 Å, none of the Ti1–Ti1 pairs at 3.99 Å, none of the Ti3–Ti3 pairs at 3.99 Å and all at 4.03 Å", "energy_meV_per_magnetic_atom": -5.0}, {"order": "the ground state's order (spins opposed in all of the Ti1–Ti3 pairs at 2.80 Å, none of the Ti1–Ti2 pairs at 3.98 Å, half of the Ti1–Ti1 pairs at 3.99 Å, half of the Ti3–Ti3 pairs at 3.99 Å and none at 4.03 Å)", "energy_meV_per_magnetic_atom": -4.5}, {"order": "parallel spins (0.6 μB on only 1/6 of the Ti)", "energy_meV_per_magnetic_atom": 0}]}, "structure": {"cell": {"a": 3.989, "c": 7.976}, "sites": [["Ti", "1a", 0, 0, 0], ["Ti", "1b", 0, 0, 0.5], ["Ti", "4i", 0, 0.5, 0.247], ["Cu", "1c", 0.5, 0.5, 0], ["Zn", "1d", 0.5, 0.5, 0.5]], "relaxed_in": "r²SCAN", "starting_structure": "a calculated one from the Alexandria database"}, "ground_state": {"method": "r²SCAN", "program": "dft", "energy_above_hull_meV_per_atom": 74}, "notes_on_the_results": {"notes": ["By their coarse meshes of k-points, the list's energies can be several meV off.", "Spins are opposed in all of the Ti2–Ti3 pairs at 2.84 Å and in none of the Ti3–Ti3 pairs at 3.94 Å. The spins form alternating (210) layers, 1.8 Å apart. DFT often gives a metal weak moments that the real one lacks, so this one's may not be real.", "This is the lowest state found from eight collinear starts. The list's distances and energies, per magnetic atom, are from rougher runs with fewer k-points, on the structure relaxed from parallel spins. With the two compared states relaxed and with the full k-points, this state lies 5.9 meV per magnetic atom below parallel spins. The order that is lowest in the list ends 0.5 meV per magnetic atom above this one. The list leaves out further states, from +1.1 up. The atoms that count as magnetic here are half of the Ti.", "In its magnetic order, a distortion strains the crystal by up to 0.3%, which is averaged out in the structure that is given."]}}